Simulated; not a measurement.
{"formula": "CoAl2Si2", "space_group": "C2/m", "property": "surface energy and work function", "of": {"face": "(1 0 0)", "termination": "2 Al, with Si at 0.38 Å beneath it as cut"}, "method": {"name": "r²SCAN on a slab", "program": "dft", "known_error": "In our r²SCAN tests, work functions were 0.2 eV too low on average and up to 0.7 (37 faces of 16 crystals), and five elements' mean surface energies within 21% of measurement; compounds' are untested."}, "notes": ["The slab has no spin, so any moment that Co would take up at the face is left out.", "The surface stress is rough: in our test on one face of a metal, it went from 0.8 to 1.9 N/m with the mesh and the thickness.", "The slab is bare and stoichiometric. A learned potential (PET-OMat) chose its cut and starting positions, from which r²SCAN relaxed it. A reconstruction may have been missed, and no other thickness was tried.", "The remaining notes are on the crystal's structure and ground state.", "r²SCAN puts the magnetic metals Cr, Fe and Co too low in energy beside many of their compounds, so one that has been made can seem unstable, most of all where that element is among its competing phases."], "values": {"surface_energy_J_per_m2": 1.29, "work_function_eV": 4.45, "tensile_surface_stress_averaged_over_directions_N_per_m": 2.9, "outer_atoms_move_out_from_slab_middle_A": {"Al": 0.02}}, "structure": {"cell": {"a": 8.423, "b": 3.675, "c": 9.063, "beta": 96.22}, "sites": [["Co", "4i", 0.1916, 0, 0.3148], ["Al", "4i", 0.0963, 0, 0.6924], ["Al", "4i", 0.4111, 0, 0.8432], ["Si", "4i", 0.2944, 0, 0.0931], ["Si", "4i", 0.3617, 0, 0.5362]], "relaxed_in": "r²SCAN", "starting_structure": "a calculated one from the Alexandria database", "slab": {"atoms": 30, "thickness_A": 12.6, "surface_cell": {"a": 3.68, "b": 9.06, "gamma": 90.0}}}, "ground_state": {"method": "r²SCAN", "program": "dft", "energy_above_hull_meV_per_atom": 75, "magnetic_order": "none"}, "notes_on_the_results": {"notes": ["The cut breaks 12.0 Al–Al (2.85 Å), 6.0 Al–Si (2.48 Å), 6.0 Co–Al (2.42 Å) and 3.0 Si–Si (2.49 Å) bonds per nm², besides 12.0 Al–Si (2.95 Å) and 3.0 Al–Al (3.07 Å) contacts, for the two new faces together."]}, "run_times": {"this_property": ["The learned potential PET-OMat, first guess at the structure, which DFT may not use (10 atoms): 12 s on 4 vCPUs (AMD EPYC).", "The learned potential PET-OMat, screening and relaxations of candidate slabs, 3 runs (at most 112 atoms): from 33 s (1 face) to 3.2 min (14 faces) on 16 vCPUs, summing to 5.3 min.", "r²SCAN relaxation in a fixed cell, 3 runs (cell with vacuum): from 15 s (20 atoms, 100 k-points, 5 steps) to 59 s (60 atoms, 20 k-points, 6 steps) on 16 vCPUs, summing to 1.9 min.", "r²SCAN single point, 2 runs: 40 s (10 atoms, 1,800 k-points) and 85 s (20 atoms, 225 k-points, cell with vacuum) on 4 vCPUs (Intel Xeon).", "r²SCAN single point, 4 runs: from 11 s (10 atoms, 1,440 k-points) to 50 s (60 atoms, 42 k-points, cell with vacuum) on 16 vCPUs, summing to 2.5 min.", "Together these used 2.7 vCPU-hours.", "These runs were for 3 cuts of its faces together."]}}